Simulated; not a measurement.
{"formula": "CsSrPuBr6", "space_group": "P-31c", "property": "band gap", "method": {"name": "HSE06, without phonons or spin–orbit coupling", "program": "dft", "known_error": "We have no test on such magnets, and in our tests on four magnetic dioxides of actinides HSE06 missed the measured gap by 0.3 eV on average."}, "notes": ["The least direct gap is taken within one spin.", "Spin–orbit coupling, which is left out, splits a partly filled f shell, and may change this gap markedly.", "The remaining notes are on the crystal's structure and ground state.", "A partly filled 5f shell has several states in r²SCAN, and a calculation can end in one that is up to 0.1 eV per atom above the lowest, with another gap and another ranking of the magnetic orders.", "r²SCAN puts the filled 5f levels of plutonium too high and the empty ones too low, so the real gap may be much wider than r²SCAN's, as it was by 1.5 to 2 eV in our tests of three dioxides.", "r²SCAN+rVV10 can choose the wrong magnetic order, or give one to a crystal that really has none."], "caution": "The crystal's structure or ground state is in some doubt; see the notes after the results.", "structure": {"cell": {"a": 7.795, "c": 14.462}, "sites": [["Cs", "2b", 0, 0, 0], ["Sr", "2c", "1/3", "2/3", 0.25], ["Pu", "2d", "2/3", "1/3", 0.25], ["Br", "12i", 0.0149, 0.3913, 0.6331]], "relaxed_in": "r²SCAN+rVV10", "starting_structure": "a calculated one from the Alexandria database"}, "values": {"band_gap_eV": 3.56, "gap_type": "indirect, but nearly direct", "valence_top_at": "Γ", "conduction_bottom_at": "M", "least_direct_gap_eV": 3.59, "least_direct_gap_at": "Γ", "band_gap_with_spin_orbit_eV": null}, "ground_state": {"method": "r²SCAN+rVV10", "program": "dft", "energy_above_hull_meV_per_atom": 65, "band_gap_eV": 1.1, "band_gap_with_spin_orbit_eV": 0.94, "magnetic_order": "ferromagnetic", "kind_of_order_is_decided_in_this_method": false}, "notes_on_the_results": {"notes": ["Both edges belong to the majority spin.", "HSE06 with spin–orbit coupling isn't set up here for magnets. The change that the coupling makes in r²SCAN+rVV10 would leave a gap of 3.40 eV, but what it does to this partly filled shell there needn't hold in HSE06.", "The remaining notes are on the crystal's structure and ground state.", "The ground state's moments on plutonium are the spins alone, without the orbital moments that spin–orbit coupling brings. The real moments on plutonium, and their order, may be quite different, or they may vanish.", "The magnetic order is undecided, since the lowest states are too close to rank with confidence.", "A distortion to a lower symmetry strains the crystal by up to 0.6% and shifts atoms by up to 0.04 Å, which is averaged out in the structure that is given."]}, "run_times": {"this_property": ["HSE06 single point with band energies, 2 runs (18 atoms, 12 k-points, bands at 4 k-points, spin-polarised): 8.5 to 12 min each on 32 vCPUs (Intel Xeon).", "PBEsol+U single point, 2 runs (18 atoms, 4 k-points, spin-polarised): 26 to 53 s each on 4 vCPUs (Intel Xeon).", "PBEsol+U search for the lowest filling of the orbitals (18 atoms, 4 k-points, spin-polarised, light settings): 2.2 min on 4 vCPUs (Intel Xeon).", "Together these used 11 vCPU-hours."]}}